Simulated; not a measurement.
{"formula": "TiNiCuIn", "space_group": "F-43m", "property": "orbital make-up of the electronic states", "method": {"name": "r²SCAN, with Löwdin's projections of the states", "program": "our DFT code", "known_error": "In our tests on 61 crystals, our DFT code and VASP agreed within 0.05 eV on a centre and 1 point on a share nine times in ten, but another choice of orbitals often changes a share by 10 to 60% of itself, and typically moves a centre by 0.1 eV, or by 0.3 for an early metal's d and 0.7 for a metal's p."}, "notes": ["Our DFT code projects the states on free atoms' orbitals, made orthogonal by Löwdin's method, and our own script averages over energy, so counts and shares are approximate.", "A shell's centre is the mean energy of the middle 80% of its filled states, over all its element's atoms, and its marks are the means around their 10% and 90% points. Its count includes its share of the bonds, so a formally empty shell has one too.", "Energies are from the Fermi level, and states are counted down to −12 eV, or −17 for Ti 3d, In 5s and In 5p. A shell may have gaps between its marks, so its centre is a mean and needn't be a level. Weight in a distant band can pull a mark far out, and the centre too.", "Densities of states are of both spins, and are converged to about 5%, except beside narrow peaks and in dips. Those at the Fermi level are averaged over about 0.1 eV, so beside a steep edge they take in its tail.", "The rest of the states lies in shells that aren't named, such as most elements' outer s, or in no orbital, as between the atoms. Most metals' empty p shells aren't projected on, so their neighbours' counts and shares take in part of that weight.", "These states are calculated without spin–orbit coupling, which would split In 5p."], "values": {"filled_shells": {"Ti 3d": {"electrons_per_atom": 3.0, "centre_eV": -1.92, "lower_mark_eV": -4.7, "upper_mark_eV": -0.2}, "Ni 3d": {"electrons_per_atom": 8.9, "centre_eV": -1.93, "lower_mark_eV": -3.1, "upper_mark_eV": -0.9}, "Cu 3d": {"electrons_per_atom": 9.7, "centre_eV": -3.51, "lower_mark_eV": -4.2, "upper_mark_eV": -2.3}, "In 5s": {"electrons_per_atom": 1.2, "centre_eV": -6.83, "lower_mark_eV": -8.7, "upper_mark_eV": -2.9}, "In 5p": {"electrons_per_atom": 2.9, "centre_eV": -3.32, "lower_mark_eV": -6.0, "upper_mark_eV": -0.7}}, "states_at_the_fermi_level_per_eV_per_atom": 0.46, "mean_states_per_eV_per_atom_in_ranges_from_the_fermi_level": {"−1.5 to 0 eV": 0.7, "−0.3 to 0 eV": 0.7, "0 to 0.3 eV": 0.31, "0 to 1.5 eV": 0.85}, "shares_at_the_fermi_level_percent": {"Ti 3d": 53, "Ni 3d": 20, "In 5p": 11, "Cu 3d": 8, "In 5s": 1, "the rest": 7}, "states_at_the_fermi_level_per_eV_per_atom_of_its_element": {"Ti 3d": 0.98, "Ni 3d": 0.38, "Cu 3d": 0.14, "In 5s": 0.01, "In 5p": 0.2}}, "structure": {"cell": {"a": 6.126}, "sites": [["Ti", "4a", 0, 0, 0], ["Ni", "4c", 0.25, 0.25, 0.25], ["Cu", "4d", 0.75, 0.75, 0.75], ["In", "4b", 0.5, 0.5, 0.5]], "relaxed_in": "r²SCAN", "starting_structure": "a calculated one from the Open Quantum Materials Database"}, "ground_state": {"method": "r²SCAN", "program": "our DFT code", "energy_above_hull_meV_per_atom": 12, "magnetic_order": "none"}, "notes_on_the_results": {"notes": ["Within 1.5 eV of the Fermi level the density of states, per eV and atom and averaged over about 0.1 eV, is highest (2.37) at +1.25 eV. It stays above half of that from +1.12 to +1.48 eV. Within 1.5 eV of the Fermi level it is lowest (0.25) at +0.30 eV."]}, "run_times": {"this_property": ["Our DFT code, r²SCAN single point with density of states (4 atoms, 10×10×10 k-mesh, 19×19×19 k-mesh for the density of states): 18 s on 4 vCPUs (AMD EPYC)."]}}